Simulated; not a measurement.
{"material": "amorphous SiO₂/largely crystalline HfO₂ with an oxide layer of 50% Ba and 50% Yb", "family": "dipole layers between amorphous silica and largely crystalline hafnia", "design": {"dopant": "Ba", "codopant": "Yb", "share": 50}, "added_cations_1e14_per_cm2": {"Ba": 3.63, "Yb": 3.63}, "method": "Learned potentials made this structure. NEP89 quenched the two films, and PET-MAD relaxed them, and then, with every mass set to 25 u, melted the middle of the stack at 5000 K, held it at 3200 K for 4.5 ps, cooled it to 1400 K in 9 ps and then to 100 K, and relaxed it. r²SCAN in VASP at 420 eV (PAW, Γ point, dipole correction) then relaxed it for up to 12 steps, towards 0.12 eV/Å. Atoms tagged 0 stayed where the potentials put them, and those tagged 2 moved as one body. A threshold shift is the vacuum step of a blank, which is the same stack with a layer of HfO₂, less this stack's. The learned potential is poor for open 4f shells, so it melted Lu in place of Yb, and only the DFT relaxation tells the two apart. There Yb is trivalent, with its 4f electrons held in the core, so their levels are left out of the gap. Our DFT code has no PAW file of Eu, Gd or Yb with 4f in the core, so VASP calculated these cells. The undoped ones are our DFT code's.", "check_against_measurements": "This method missed its check: for six elements, differences between mean shifts were 0.32 V off, where 0.25 was allowed and predicting no change gives 0.44. That supports a large change's direction, and not its size. The other quantities are unchecked. No measured shift was compared for Ba. No measured shift was compared for Yb.", "limits": "There is no silicon channel, gate metal or fixed charge, and the layer was put at the interface by hand. The potentials have no explicit long-range electrostatics. PET-MAD's energies favour large dipoles more than r²SCAN's do, so it probably exaggerates differences between layers. The slab's free faces can set its gap. The melt's height is fixed by an assumed volume for each oxide, which the added thickness mostly repeats.", "note": "This is one small glass. Its step scatters from glass to glass by 0.6 to 1.2 V, depending on the layer, so only the mean of many is a prediction. A state's shares are of its weight inside VASP's PAW spheres, and another division would give other shares.", "zero_of_the_shifts": "The blank only adds HfO₂ to HfO₂, which should shift nothing, yet its vacuum step lies 0.26 ± 0.05 V from that of the stack with no layer, for an unknown cause. So the zero of these shifts is unsure by about that much, and those from the blank were mostly more negative than the measured ones.", "threshold_shift_of_all_cells_V": {"mean": -0.922, "standard_error": 0.08, "cells": 127, "mean_from_the_stack_with_no_layer": -0.654}, "r2SCAN": {"vacuum_step_hafnia_less_silica_eV": -1.095, "slab_gap_eV": 3.649, "highest_filled_state_shares": {"O": 0.9, "Si": 0.0, "Hf": 0.03, "Ba": 0.0, "Yb": 0.06}, "lowest_empty_state_shares": {"O": 0.18, "Si": 0.01, "Hf": 0.78, "Ba": 0.01, "Yb": 0.03}, "threshold_shift_V": -0.595, "largest_force_left_eV_per_angstrom": 1.718, "dopants": {"Ba": {"effective_coordination_number": 5.23, "oxygen_bond_angstrom": 2.733, "share_of_its_oxygens_on_Si": 0.69, "share_of_its_oxygens_on_Hf": 0.38}, "Yb": {"effective_coordination_number": 5.53, "oxygen_bond_angstrom": 2.199, "share_of_its_oxygens_on_Si": 0.05, "share_of_its_oxygens_on_Hf": 0.95}}, "Si_O_Si_bridges": 43, "oxygens_on_one_Si": 10, "O_O_bonds": 0}, "structure_from_the_learned_potentials": {"cell_angstrom": [10.5, 10.5, 29.0], "elements": "O O O O O O O O O Si O O Si Si O Si Si Si O O O O O O O Si O O O O O Si O O O O O O O O O O Si Si Si O Si O O O Si O O O Si Si O O Si Si Si O Si O Si Si O O Si O Si Si O Hf O O O O O O O Hf Hf O O O Hf Hf O Hf O O O Hf Hf O Hf O O O Hf O O O O O O Hf O O O O Hf O O Hf O Hf Hf O O O O Hf O Hf O O O O O Hf O Hf Hf O Hf Hf O Hf O Hf O O O O Ba O Ba Yb O Yb Yb O O O Ba O O Ba O Yb", "tags": "100100010010101110101101110110001101111000110010000000101110111110110000222121121221112121122211111112121211212221111122122112111222221221222122111111111111111111", "positions_angstrom": [[2.813, 1.736, 10.411], [7.977, 2.748, 6.693], [0.426, 9.484, 7.276], [1.984, 7.855, 11.366], [2.584, 2.646, 5.566], [4.185, 0.449, 6.027], [9.515, 9.741, 5.089], [1.672, 5.768, 9.749], [2.039, 4.202, 7.592], [7.746, 1.691, 7.889], [8.768, 0.058, 11.845], [6.371, 1.012, 7.432], [1.817, 1.015, 9.282], [0.568, 9.525, 5.649], [1.29, 0.35, 18.275], [5.265, 4.933, 9.487], [1.562, 6.214, 11.325], [9.56, 9.828, 8.063], [5.261, 0.695, 9.882], [1.297, 8.131, 5.152], [8.593, 6.182, 9.888], [2.067, 9.896, 9.598], [8.597, 4.931, 5.452], [8.658, 8.019, 11.758], [7.421, 2.195, 9.407], [5.489, 2.833, 12.928], [0.085, 3.268, 6.064], [7.8, 5.526, 12.243], [5.6, 5.905, 10.78], [8.351, 9.051, 7.308], [9.152, 0.88, 7.893], [5.559, 10.349, 6.685], [2.823, 1.872, 15.749], [10.434, 6.096, 11.748], [2.138, 6.81, 7.327], [0.375, 1.502, 9.648], [9.52, 9.314, 9.595], [6.432, 2.267, 11.72], [4.434, 10.328, 16.402], [9.245, 4.48, 8.036], [2.243, 1.184, 7.718], [7.773, 6.522, 7.403], [8.89, 6.456, 11.436], [2.806, 9.139, 10.791], [9.147, 3.828, 6.527], [1.614, 5.299, 5.269], [3.963, 1.348, 16.667], [8.038, 7.598, 5.066], [1.598, 0.23, 5.316], [6.657, 4.666, 8.663], [1.607, 3.85, 6.074], [4.051, 5.562, 8.586], [10.165, 6.702, 6.432], [6.602, 9.758, 5.545], [5.959, 2.117, 10.167], [1.216, 6.734, 5.992], [4.03, 2.082, 12.771], [5.323, 4.44, 12.822], [5.48, 9.609, 9.524], [2.69, 1.112, 6.149], [6.135, 5.768, 12.348], [2.354, 5.349, 12.356], [8.444, 9.381, 10.833], [4.349, 8.789, 10.389], [2.73, 1.404, 11.991], [8.066, 5.465, 8.583], [4.964, 3.371, 9.891], [6.953, 9.26, 10.113], [8.619, 6.443, 6.03], [5.19, 9.317, 7.917], [2.451, 5.576, 8.34], [8.099, 9.102, 5.696], [5.541, 3.909, 22.117], [4.072, 7.409, 23.504], [2.776, 2.162, 23.879], [1.024, 5.716, 16.243], [5.218, 9.159, 23.929], [6.925, 3.712, 18.186], [1.734, 2.147, 20.219], [8.071, 3.91, 21.927], [3.38, 5.916, 18.413], [6.658, 5.659, 22.407], [1.407, 2.162, 22.404], [1.592, 5.675, 20.328], [6.858, 5.615, 20.227], [9.479, 3.641, 18.006], [1.408, 9.161, 22.402], [6.977, 3.512, 15.985], [10.469, 2.159, 23.931], [2.671, 0.221, 19.742], [9.286, 5.671, 19.439], [2.777, 9.164, 23.876], [2.775, 5.665, 23.878], [4.071, 0.409, 23.507], [9.824, 5.537, 17.306], [5.35, 2.301, 16.727], [2.582, 4.118, 19.624], [4.024, 9.218, 19.179], [9.297, 7.467, 17.731], [9.352, 9.111, 19.656], [5.481, 9.09, 17.702], [2.822, 7.411, 21.919], [1.546, 9.199, 20.333], [5.216, 5.658, 23.929], [6.917, 9.14, 20.284], [8.026, 5.662, 23.883], [6.886, 2.083, 20.304], [5.629, 2.227, 18.771], [0.291, 3.912, 22.117], [4.559, 7.617, 16.519], [0.292, 7.411, 22.116], [10.47, 9.161, 23.929], [9.322, 7.41, 23.509], [9.272, 0.598, 18.084], [1.613, 8.066, 17.867], [8.311, 3.93, 19.772], [4.549, 3.754, 19.439], [10.44, 9.245, 17.877], [4.07, 3.908, 23.507], [8.072, 0.411, 21.925], [8.362, 2.176, 15.758], [8.028, 2.163, 23.884], [8.073, 7.41, 21.925], [0.248, 2.126, 18.612], [2.277, 8.123, 14.893], [6.659, 2.161, 22.409], [6.663, 0.338, 18.238], [3.801, 1.351, 18.367], [6.607, 7.368, 18.194], [2.821, 0.411, 21.921], [5.543, 0.411, 22.117], [9.324, 0.409, 23.508], [0.293, 0.411, 22.113], [1.407, 5.662, 22.403], [2.544, 7.07, 16.486], [5.218, 2.16, 23.934], [6.659, 9.16, 22.407], [8.136, 0.28, 19.824], [5.545, 7.41, 22.116], [9.321, 3.91, 23.511], [8.027, 9.163, 23.882], [8.104, 7.405, 19.649], [2.819, 3.911, 21.923], [10.469, 5.661, 23.932], [6.193, 2.62, 14.32], [6.782, 9.033, 15.976], [9.555, 2.413, 11.395], [8.266, 5.311, 16.019], [4.481, 9.111, 14.136], [5.466, 5.493, 18.373], [1.552, 3.568, 18.083], [8.097, 0.24, 16.323], [6.671, 6.865, 15.657], [9.896, 9.641, 15.995], [1.388, 1.774, 12.775], [2.893, 10.203, 12.097], [2.239, 3.892, 14.406], [5.624, 5.124, 16.248], [5.965, 6.893, 13.5], [0.434, 9.544, 13.669], [9.42, 2.172, 20.119], [2.645, 7.474, 19.753]]}, "structure_after_r2SCAN": {"cell_angstrom": [10.5, 10.5, 29.0], "elements": "O O O O O O O O O Si O O Si Si O Si Si Si O O O O O O O Si O O O O O Si O O O O O O O O O O Si Si Si O Si O O O Si O O O Si Si O O Si Si Si O Si O Si Si O O Si O Si Si O Hf O O O O O O O Hf Hf O O O Hf Hf O Hf O O O Hf Hf O Hf O O O Hf O O O O O O Hf O O O O Hf O O Hf O Hf Hf O O O O Hf O Hf O O O O O Hf O Hf Hf O Hf Hf O Hf O Hf O O O O Ba O Ba Yb O Yb Yb O O O Ba O O Ba O Yb", "tags": "100100010010101110101101110110001101111000110010000000101110111110110000222121121221112121122211111112121211212221111122122112111222221221222122111111111111111111", "positions_angstrom": [[2.715, 1.663, 10.296], [7.977, 2.748, 6.693], [0.426, 9.484, 7.276], [2.119, 7.76, 11.379], [2.584, 2.646, 5.566], [4.185, 0.449, 6.027], [9.515, 9.741, 5.089], [1.713, 5.709, 9.782], [2.039, 4.202, 7.592], [7.746, 1.691, 7.889], [8.772, 0.036, 11.772], [6.371, 1.012, 7.432], [1.801, 0.822, 9.218], [0.568, 9.525, 5.649], [-0.022, -0.434, 18.034], [5.256, 4.905, 9.481], [1.596, 6.164, 11.367], [9.56, 9.828, 8.063], [5.187, 0.661, 9.791], [1.297, 8.131, 5.152], [8.64, 6.196, 9.852], [2.208, 9.734, 9.467], [8.597, 4.931, 5.452], [8.59, 7.975, 11.749], [7.396, 2.166, 9.414], [5.324, 2.634, 12.853], [0.085, 3.268, 6.064], [7.865, 5.402, 12.161], [5.61, 5.85, 10.782], [8.351, 9.051, 7.308], [9.152, 0.88, 7.893], [5.559, 10.349, 6.685], [1.632, 1.034, 15.443], [10.464, 6.098, 11.706], [2.138, 6.81, 7.327], [0.309, 1.096, 9.621], [9.512, 9.196, 9.56], [6.319, 2.005, 11.725], [3.244, 9.489, 16.138], [9.245, 4.48, 8.036], [2.243, 1.184, 7.718], [7.773, 6.522, 7.403], [8.916, 6.425, 11.415], [2.854, 9.061, 10.757], [9.147, 3.828, 6.527], [1.614, 5.299, 5.269], [2.789, 0.52, 16.383], [8.038, 7.598, 5.066], [1.598, 0.23, 5.316], [6.657, 4.666, 8.663], [1.607, 3.85, 6.074], [4.051, 5.562, 8.586], [10.165, 6.702, 6.432], [6.602, 9.758, 5.545], [5.912, 2.042, 10.149], [1.216, 6.734, 5.992], [3.787, 2.112, 12.611], [5.432, 4.22, 12.683], [5.484, 9.584, 9.518], [2.69, 1.112, 6.149], [6.202, 5.571, 12.312], [2.356, 5.336, 12.461], [8.45, 9.326, 10.798], [4.426, 8.738, 10.442], [2.574, 1.32, 11.864], [8.066, 5.465, 8.583], [4.972, 3.335, 9.867], [6.973, 9.291, 10.062], [8.619, 6.443, 6.03], [5.19, 9.317, 7.917], [2.451, 5.576, 8.34], [8.099, 9.102, 5.696], [4.294, 3.096, 21.875], [2.825, 6.597, 23.262], [1.529, 1.35, 23.637], [0.115, 4.961, 16.006], [3.971, 8.346, 23.688], [5.656, 2.918, 18.054], [0.495, 1.361, 19.925], [6.824, 3.098, 21.685], [2.142, 5.084, 18.304], [5.411, 4.846, 22.166], [0.16, 1.35, 22.162], [0.323, 4.907, 20.119], [5.614, 4.82, 19.999], [8.056, 2.779, 17.751], [0.161, 8.348, 22.16], [6.455, 2.885, 16.063], [9.222, 1.346, 23.689], [1.396, -0.566, 19.482], [8.119, 4.818, 19.324], [1.53, 8.351, 23.635], [1.528, 4.853, 23.636], [2.824, -0.404, 23.265], [9.074, 4.59, 17.303], [4.138, 1.525, 16.463], [1.33, 3.38, 19.411], [2.728, 8.446, 18.957], [8.076, 6.488, 17.42], [8.032, 8.223, 19.433], [4.216, 8.269, 17.492], [1.574, 6.598, 21.678], [0.273, 8.424, 20.093], [3.969, 4.846, 23.688], [5.624, 8.311, 20.058], [6.779, 4.849, 23.642], [5.615, 1.261, 20.063], [4.347, 1.436, 18.493], [-0.956, 3.099, 21.876], [3.263, 6.776, 16.508], [-0.955, 6.599, 21.875], [9.223, 8.348, 23.688], [8.075, 6.598, 23.268], [7.972, -0.231, 17.998], [0.273, 7.237, 17.75], [7.036, 3.133, 19.599], [3.27, 2.942, 19.165], [9.148, 8.418, 17.749], [2.823, 3.096, 23.266], [6.825, -0.402, 21.683], [7.55, 1.288, 15.662], [6.781, 1.35, 23.643], [6.826, 6.597, 21.684], [-1.09, 1.326, 18.424], [1.118, 7.728, 14.769], [5.412, 1.348, 22.168], [5.365, -0.446, 18.051], [2.525, 0.541, 18.083], [5.451, 6.594, 17.983], [1.574, -0.401, 21.679], [4.296, -0.402, 21.876], [8.077, -0.403, 23.266], [-0.954, -0.402, 21.872], [0.16, 4.85, 22.162], [1.301, 6.536, 16.24], [3.971, 1.347, 23.692], [5.412, 8.348, 22.165], [6.784, -0.559, 19.624], [4.298, 6.597, 21.874], [8.074, 3.098, 23.269], [6.78, 8.351, 23.64], [6.882, 6.52, 19.454], [1.572, 3.098, 21.681], [9.222, 4.848, 23.69], [5.609, 2.274, 14.379], [5.57, 8.267, 15.881], [9.552, 2.395, 11.198], [7.722, 4.386, 15.822], [3.646, 7.948, 13.918], [4.239, 4.76, 18.078], [-0.016, 3.069, 17.965], [6.86, -0.546, 16.187], [6.404, 6.221, 15.826], [8.607, 8.821, 15.902], [1.22, 1.785, 12.591], [2.805, 10.161, 12.022], [2.324, 3.476, 14.383], [5.069, 4.555, 16.088], [5.952, 6.549, 13.566], [-0.114, 9.995, 14.007], [8.194, 1.434, 19.945], [1.409, 6.691, 19.542]]}, "run_times": ["melt and quench of 2 cells with the learned potential PET-MAD, 64 runs (162 atoms): 2,030 to 5,521 s each on 4 vCPUs (AMD EPYC, Intel Xeon).", "r²SCAN relaxation in VASP, 128 runs (162 atoms): 865 to 6,816 s each on 16 vCPUs (AMD EPYC, Intel Xeon).", "HSE06 single point in VASP, 4 runs (162 atoms): 1,138 to 2,024 s each on 16 vCPUs (AMD EPYC, Intel Xeon)."]}